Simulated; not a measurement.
{"title": "GeH₃SiH₃(g) + H* → SiH₃* + GeH₄(g), at a surface Si atom on H-covered Si(001)-2×1", "sort": "exchange with a surface group", "process": "epitaxy on Si from the vapour, or its doping, pretreatment or contamination", "equation": "GeH₃SiH₃(g) + H* → SiH₃* + GeH₄(g)", "surface": "H-covered Si(001)-2×1: rows of dimers, eight to a cell. Each dangling bond bears H. The site is a surface Si atom. In the equation, * marks a group on the surface.", "molecules": ["germylsilane"], "series": [{"series": "exchange with a surface group, as the reaction changes (crystal: Si; face: (001)-2×1; cover of the other sites: H; at a surface Si atom)", "what_changes": "the reaction", "here": "GeH₃SiH₃(g) + H* → SiH₃* + GeH₄(g)"}, {"series": "exchange with a surface group, as the crystal changes (reaction: GeH₃SiH₃(g) + H* → SiH₃* + GeH₄(g); face: (001)-2×1; cover of the other sites: H)", "what_changes": "the crystal", "here": "Si, at a surface Si atom"}, {"series": "exchange with a surface group, as the face changes (reaction: GeH₃SiH₃(g) + H* → SiH₃* + GeH₄(g); crystal: Si; cover of the other sites: H; at a surface Si atom)", "what_changes": "the face", "here": "(001)-2×1"}, {"series": "exchange with a surface group, as the site's atoms change (reaction: GeH₃SiH₃(g) + H* → SiH₃* + GeH₄(g); crystal: Si; face: (001)-2×1; cover of the other sites: H)", "what_changes": "the site's atoms", "here": "at a surface Si atom"}], "method": {"slab": "The slab has 7 atomic layers, and was built at the bulk's r²SCAN+rVV10 lattice constants. Its lowest two layers are held, as is the underside's ending of H. The top's reconstruction and cover were chosen, and weren't tested against others. For this record DFT relaxed all but the 64 held atoms of the slab's 160 (Si₁₁₂H₄₈), in a periodic cell of 15.37 by 15.37 Å at 90° (2.36 nm²) that is 27.5 Å high. Any DFT that went into making the slab beforehand, as for its lattice constants, was done in our DFT code, another plane-wave PAW code.", "dft": "Plane-wave PAW DFT in VASP 6.6.1, with a cutoff of 500 eV, the single k-point (0.25, 0.25), Gaussian smearing of 0.02 eV and a dipole correction. Each gas is one molecule in a box, at the same cutoff. The PAW datasets are VASP's Ge_d, H_GW and Si, whose projectors are applied in real space on slabs. Structures were converged on r²SCAN+rVV10's own forces, to 0.03 eV/Å unless a doubt says otherwise, by our optimiser, in which a learned potential only chooses the next point. Each energy is then a single point from a fresh start, with its total moment held at a whole number. Where a closed shell on a slab had orbitals that polarise easily, or a narrow gap, a start with opposed moments was tried too, and a triplet if that won, if the gap was narrow or, in r²SCAN+rVV10, if one atom had filled and empty levels close together. A molecule with a small gap was tried at other total moments. Other methods began from r²SCAN+rVV10's moments, and on a slab kept an open shell's total. The lowest state is given, and that search can miss a lower one. The values in HSE06-D3(BJ), rev-vdW-DF2 and RPBE are such single points on r²SCAN+rVV10's structures, and not those methods' own minima or saddles. RPBE has no dispersion term, so can put a state that dispersion binds, as it does a large adsorbed molecule, far too high. Short launches in RPBE start each run, seed its spins, and print the charges of r²SCAN+rVV10's orbitals, which they then hold still. Their energies and forces, of which VASP can warn, aren't used.", "search": "Paths were searched with the potential PET-MAD (PET-MAD-S 1.6, learned from r²SCAN without spin), with D3(BJ) added. From 2 choices of reacting atoms it relaxed 144 poses with the bonds half made, tried to climb from 20 of them to saddles, and drove the bonds from 10 other starts, and found 14 paths, repeats included. The choices were of these sorts: the two bonds swap partners; the molecule's Si atom gives one of its own H atoms to the leaving group, and takes the surface's. 4 of the lowest paths were then tried in DFT. The record gives one that runs downhill from the gas if there is one, and otherwise the lowest, preferring those without side reactions. Each saddle has a negative curvature in DFT, and was followed down on both sides. A lower path, or another reaction altogether, may exist. Any barrier between the gas and the path's start wasn't searched for in DFT.", "clusters": "A value “on a cluster” is the slab's in HSE06-D3(BJ), plus the named method's less HSE06-D3(BJ)'s on H16GeSi5, which is cut from each structure around the reacting atoms, with H on its 8 cut bonds. A gas is its own cluster. Those runs are PySCF's, all-electron and scalar-relativistic (X2C), with density fitting and no counterpoise correction. The functionals are in x2c-TZVPPall with added diffuse functions, and the VV10 and rVV10 terms are evaluated on densities that were converged without them. CCSD(T) is on restricted Hartree–Fock orbitals in x2c-TZVPPall, with a frozen core, and without the empty natural orbitals that MP2 and HSE06 hardly fill. MP2 adds those orbitals and the step to x2c-QZVPPall with diffuse functions, without extrapolating. Whatever the cluster leaves out, such as most of a molecule's binding by dispersion, stays the hybrid's. As a test of the cut, the change from r²SCAN+rVV10 to HSE06-D3(BJ) in the barrier differs by 0.06 eV between cluster and slab, or 3% of that value. In six other cases, ωB97M-V's values on a cluster lay a mean 0.07 eV (6%) from its values on the whole slab in our DFT code, mostly binding more, and 0.19 eV (25%) for one adsorption.", "zero_point_terms": "They are harmonic, from the vibrations of 14 atoms at and around the reacting bonds, with all the others held. Each is for r²SCAN+rVV10's own states, and needn't suit a method whose value is between others. DFT's are from central differences of 0.03 Å, which soften the turning of an X–H, so that a free H₂'s or HF's reads up to about 200i cm⁻¹. "}, "known_errors": ["This sort of step hasn't been checked against measurements. Where 17 of our saddles' energies from the gas were set against experiments, mostly for small molecules on silicon and metals, r²SCAN+rVV10 was off by 0.38 eV on average (70% of their mean size), and too low in 16. On the same structures the error was 0.30 eV (55%) in rev-vdW-DF2, 0.28 eV (51%) in RPBE. These checks, and any counts of repeated searches, are from calculations in our DFT code, another code. On our DFT code's structures for 81 cases, VASP's barriers and energies differed from that code's by a mean 0.016 eV in r²SCAN+rVV10 (1.4% of their mean size), by 0.009 eV or less in HSE06-D3(BJ) and RPBE (under 1%), and by 0.031 eV in rev-vdW-DF2 (3%). In the 38 quickest of 64 cases that were repeated whole, r²SCAN+rVV10's values differed by a median 0.013 eV (1%). But three of those searches ended with another path or site, and had values up to fourfold, or 1.5 eV, apart.", "In 94 random steps of this kind, a second search with two to four times the tries found a path more than 0.1 eV lower, or one with no barrier, in 6, where barriers averaged 1.0 eV. Six slower ones hadn't ended, and neither search can find a mechanism that wasn't among its routes.", "In our DFT code, a finer k-mesh moved barriers and reaction energies by under 0.01 eV on average (under 1%), and by 0.17 eV at most.", "Energies are electronic ones, extrapolated to no smearing, with no zero-point, thermal or entropy terms and no spin–orbit coupling. They hold for this slab and coverage, and the slab's size wasn't varied for this case."], "doubts": ["Some of these results are doubtful; see the notes after them."], "reacting_bonds": {"site_and_mechanism": "the molecule's Si atom gives one of its own H atoms to the leaving group, and takes the surface's", "bonds_to_form": ["Si162–Si11", "Si162–H159", "H163–Ge161"], "bonds_to_break": ["Si162–Ge161", "Si162–H163", "Si11–H159"]}, "outcome": "One saddle was found on the path.", "values": [{"quantity": "barrier", "definition": "The energy of the saddle less that of the adsorbed complex. The path itself starts 0.10 eV above the latter, and no barrier between those two was calculated.", "eV": {"r²SCAN+rVV10": 2.05, "CCSD(T) on a cluster": 2.27, "HSE06-D3(BJ)": 2.09, "rev-vdW-DF2": 1.9, "RPBE": 1.61, "ωB97M-V on a cluster": 2.16}, "agreement": "The slab's 3 methods with dispersion span 0.19 eV, or 9% of r²SCAN+rVV10's value.", "zero_point_term_to_add_eV": {"r²SCAN+rVV10": -0.06}}, {"quantity": "saddle's energy from the gas", "definition": "The energy of the saddle less that of the reactants apart. It's negative where the saddle lies below the gas's level.", "eV": {"r²SCAN+rVV10": 1.69, "CCSD(T) on a cluster": 1.77, "HSE06-D3(BJ)": 1.56, "rev-vdW-DF2": 1.52, "RPBE": 1.97, "ωB97M-V on a cluster": 1.66}, "agreement": "The slab's 3 methods with dispersion agree on the sign, and span 0.17 eV, or 10% of r²SCAN+rVV10's value. RPBE, without dispersion, has the same sign as r²SCAN+rVV10.", "zero_point_term_to_add_eV": {"r²SCAN+rVV10": -0.04}}, {"quantity": "reverse barrier", "definition": "The energy of the saddle less that of the path's end.", "eV": {"r²SCAN+rVV10": 1.99, "CCSD(T) on a cluster": 2.18, "HSE06-D3(BJ)": 2.03, "rev-vdW-DF2": 1.86, "RPBE": 1.77, "ωB97M-V on a cluster": 2.05}, "agreement": "The slab's 3 methods with dispersion span 0.17 eV, or 9% of r²SCAN+rVV10's value.", "zero_point_term_to_add_eV": {"r²SCAN+rVV10": -0.04}}, {"quantity": "largest rise", "definition": "Each method's own largest rise from one state to a later one, between the reactants and the products, among the states that it calculated. In r²SCAN+rVV10 it's from the adsorbed complex to the saddle.", "eV": {"r²SCAN+rVV10": 2.05, "CCSD(T) on a cluster": 2.27, "HSE06-D3(BJ)": 2.09, "rev-vdW-DF2": 1.9, "RPBE": 1.97, "ωB97M-V on a cluster": 2.16}, "agreement": "The slab's 3 methods with dispersion span 0.19 eV, or 9% of r²SCAN+rVV10's value.", "zero_point_term_to_add_eV": {"r²SCAN+rVV10": -0.06}}, {"quantity": "adsorption energy", "definition": "The energy of the adsorbed complex less that of the reactants apart. It's negative where the gas binds, before it reacts. Only places near the reacting sites were searched.", "eV": {"r²SCAN+rVV10": -0.36, "CCSD(T) on a cluster": -0.5, "HSE06-D3(BJ)": -0.53, "rev-vdW-DF2": -0.38, "RPBE": 0.36, "ωB97M-V on a cluster": -0.5}, "agreement": "The slab's 3 methods with dispersion agree on the sign, and span 0.17 eV, or 47% of r²SCAN+rVV10's value. RPBE, without dispersion, has the opposite sign to r²SCAN+rVV10.", "zero_point_term_to_add_eV": {"r²SCAN+rVV10": 0.02}}, {"quantity": "reaction energy", "definition": "The energy of the products apart less that of the reactants apart. It's negative where the step releases energy. The surface after was relaxed from this path's end, and may not be in its lowest form.", "eV": {"r²SCAN+rVV10": -0.15, "CCSD(T) on a cluster": -0.24, "HSE06-D3(BJ)": -0.27, "rev-vdW-DF2": -0.2, "RPBE": 0.02, "ωB97M-V on a cluster": -0.2}, "agreement": "The slab's 3 methods with dispersion agree on the sign, and span 0.12 eV, or 80% of r²SCAN+rVV10's value.", "zero_point_term_to_add_eV": {"r²SCAN+rVV10": -0.02}}, {"quantity": "reaction energy before anything leaves", "definition": "The energy of the path's end less that of the reactants apart.", "eV": {"r²SCAN+rVV10": -0.29, "CCSD(T) on a cluster": -0.41, "HSE06-D3(BJ)": -0.48, "rev-vdW-DF2": -0.34, "RPBE": 0.19, "ωB97M-V on a cluster": -0.39}, "agreement": "The slab's 3 methods with dispersion agree on the sign, and span 0.19 eV, or 66% of r²SCAN+rVV10's value. RPBE, without dispersion, has the opposite sign to r²SCAN+rVV10.", "zero_point_term_to_add_eV": {"r²SCAN+rVV10": 0.0}}, {"quantity": "desorption energy of what leaves", "definition": "The energy of the products apart less that of the path's end. It includes the surface's relaxation afterwards, and no barrier to it was searched for.", "eV": {"r²SCAN+rVV10": 0.15, "CCSD(T) on a cluster": 0.17, "HSE06-D3(BJ)": 0.21, "rev-vdW-DF2": 0.14, "RPBE": -0.18, "ωB97M-V on a cluster": 0.19}, "agreement": "The slab's 3 methods with dispersion agree on the sign, and span 0.07 eV, or 47% of r²SCAN+rVV10's value. RPBE, without dispersion, has the opposite sign to r²SCAN+rVV10.", "zero_point_term_to_add_eV": {"r²SCAN+rVV10": -0.02}}], "rate_constants": {"about": "log₁₀ of rates in s⁻¹ over one saddle at one site, by harmonic transition-state theory. Each takes its method's energies, and r²SCAN+rVV10's quantum vibrations of the atoms that the zero-point terms cover, with those under 50 cm⁻¹ raised to that. The spread is that of the methods with dispersion. It isn't the whole error, since tunnelling, other paths, anharmonic motion and the other atoms' entropy are left out. None is given where a barrier is too low for the theory, or from a molecule that the method binds by under 3kT. They haven't been checked against measurements, and aren't rates of growth or etching.", "tables": [{"of": "From the gas over the saddle. It's for a free site and an ideal gas at 1 Torr, and holds while adsorbed molecules mostly desorb again. None is given where they would mostly fill the site.", "rates": [{"celsius": 400, "log10_per_second": {"r²SCAN+rVV10": -10.5, "CCSD(T) on a cluster": -11.0, "HSE06-D3(BJ)": -9.5, "rev-vdW-DF2": -9.2, "RPBE": -12.5, "ωB97M-V on a cluster": -10.2}, "spread_in_decades": 1.8}, {"celsius": 600, "log10_per_second": {"r²SCAN+rVV10": -7.4, "CCSD(T) on a cluster": -7.8, "HSE06-D3(BJ)": -6.6, "rev-vdW-DF2": -6.4, "RPBE": -9.0, "ωB97M-V on a cluster": -7.2}, "spread_in_decades": 1.4}, {"celsius": 800, "log10_per_second": {"r²SCAN+rVV10": -5.5, "CCSD(T) on a cluster": -5.8, "HSE06-D3(BJ)": -4.8, "rev-vdW-DF2": -4.7, "RPBE": -6.7, "ωB97M-V on a cluster": -5.3}, "spread_in_decades": 1.1}, {"celsius": 1000, "log10_per_second": {"r²SCAN+rVV10": -4.1, "CCSD(T) on a cluster": -4.4, "HSE06-D3(BJ)": -3.6, "rev-vdW-DF2": -3.4, "RPBE": -5.2, "ωB97M-V on a cluster": -4.0}, "spread_in_decades": 1.0}]}, {"of": "From the adsorbed complex over the saddle. The molecule can desorb instead, so this doesn't rank gases by how readily they react.", "rates": [{"celsius": 400, "log10_per_second": {"r²SCAN+rVV10": -1.9, "CCSD(T) on a cluster": -3.6, "HSE06-D3(BJ)": -2.2, "rev-vdW-DF2": -0.8, "RPBE": null, "ωB97M-V on a cluster": -2.8}, "spread_in_decades": 2.8}, {"celsius": 600, "log10_per_second": {"r²SCAN+rVV10": 1.5, "CCSD(T) on a cluster": 0.3, "HSE06-D3(BJ)": 1.3, "rev-vdW-DF2": 2.4, "RPBE": null, "ωB97M-V on a cluster": 0.9}, "spread_in_decades": 2.1}, {"celsius": 800, "log10_per_second": {"r²SCAN+rVV10": 3.7, "CCSD(T) on a cluster": 2.7, "HSE06-D3(BJ)": 3.5, "rev-vdW-DF2": 4.4, "RPBE": null, "ωB97M-V on a cluster": 3.2}, "spread_in_decades": 1.7}, {"celsius": 1000, "log10_per_second": {"r²SCAN+rVV10": 5.2, "CCSD(T) on a cluster": 4.3, "HSE06-D3(BJ)": 5.0, "rev-vdW-DF2": 5.8, "RPBE": null, "ωB97M-V on a cluster": 4.8}, "spread_in_decades": 1.5}]}, {"of": "Backwards from the path's end over the saddle. The molecule can desorb instead, so this doesn't rank gases by how readily they react.", "rates": [{"celsius": 400, "log10_per_second": {"r²SCAN+rVV10": null, "CCSD(T) on a cluster": null, "HSE06-D3(BJ)": -3.1, "rev-vdW-DF2": null, "RPBE": null, "ωB97M-V on a cluster": null}}]}]}, "notes": ["HSE06-D3(BJ)'s exact exchange is on VASP's coarser grid (PRECFOCK = Fast). "], "states": {"about": "All of these are r²SCAN+rVV10's, unless a key names another method. An atom's number is its place in the cell, and a bonded neighbour is any atom within about 1.3 times the sum of the covalent radii, which at a saddle can be a mere contact. Energies count from the surface before the step, with any arriving gas far away. An imaginary wavenumber is from DFT's curvature along a direction that the optimiser's model gave, so its size is roughly a lower limit. Stiff vibrations are the harmonic ones above 1300 cm⁻¹, of the atoms around the reacting bonds alone. A slab's gap and edges are those of the whole thin slab at its k-points, surface states and underside included, so they aren't the material's own. Those points omit Γ, so they can overstate even the slab's gap, and serve only to compare states. Where a molecule has no bound empty level, its LUMO is a state of its box. The dipole is the whole cell's, and is positive where its positive end is on top. Bader's charges are left out where their basins were doubtful, and on a slab with covalent bonds between like atoms, where their signs can mislead. Hirshfeld's are on another scale, and are usually several times smaller. ", "in_order": [{"state": "the surface before the step", "is": "a minimum", "lengths_Å": {"Si11–H159": 1.49}, "stiff_vibrations_per_cm": [2153, 2158], "bonded_neighbours_Å": {"Si11": "H159 1.49, Si27 2.36, Si23 2.36, Si12 2.41", "H159": "Si11 1.49"}, "hirshfeld_charges_e": {"Si11": 0.07, "H159": -0.07}, "gap_eV": {"r²SCAN+rVV10": 1.98, "HSE06-D3(BJ)": 2.41}, "band_edges_from_the_vacuum_eV": {"r²SCAN+rVV10": {"highest_filled": -5.38, "lowest_empty": -3.4}, "HSE06-D3(BJ)": {"highest_filled": -5.63, "lowest_empty": -3.22}}, "dipole_e_Å": 0.21}, {"state": "the arriving gas", "is": "a molecule of GeSiH₆", "lengths_Å": {"H163–Ge161": 3.19, "Si162–Ge161": 2.36, "Si162–H163": 1.48}, "stiff_vibrations_per_cm": [2130, 2144, 2145, 2215, 2228, 2229], "bonded_neighbours_Å": {"Ge161": "H167 1.53, H166 1.53, H168 1.53, Si162 2.36", "Si162": "H164 1.48, H165 1.48, H163 1.48, Ge161 2.36", "H163": "Si162 1.48"}, "hirshfeld_charges_e": {"Ge161": 0.18, "Si162": 0.23, "H163": -0.07}, "homo_lumo_gap_eV": {"r²SCAN+rVV10": 7.08, "HSE06-D3(BJ)": 7.29}}, {"state": "the adsorbed complex", "is": "a minimum off the path, the lowest that was found with the gas whole, which may lie at another site", "energy_eV": -0.36, "lengths_Å": {"H163–Ge161": 3.21, "Si162–Ge161": 2.38, "Si162–H163": 1.48, "Ge161–H151": 2.88, "Si162–H150": 2.83}, "stiff_vibrations_per_cm": [2103, 2124, 2133, 2154, 2160, 2191, 2209, 2218], "bonded_neighbours_Å": {"H150": "Si6 1.49", "H151": "Si7 1.49", "Ge161": "H168 1.53, H166 1.53, H167 1.53, Si162 2.38", "Si162": "H165 1.48, H163 1.48, H164 1.49, Ge161 2.38", "H163": "Si162 1.48"}, "hirshfeld_charges_e": {"H150": -0.07, "H151": -0.07, "Ge161": 0.17, "Si162": 0.21, "H163": -0.07}, "gap_eV": {"r²SCAN+rVV10": 1.97, "HSE06-D3(BJ)": 2.41}, "dipole_e_Å": 0.21}, {"state": "the path's start", "is": "a minimum", "energy_eV": -0.26, "lengths_Å": {"Si162–Si11": 4.41, "Si162–H159": 3.54, "H163–Ge161": 3.2, "Si162–Ge161": 2.37, "Si162–H163": 1.48, "Si11–H159": 1.49}}, {"state": "the saddle", "is": "a saddle", "energy_eV": 1.69, "lengths_Å": {"Si162–Si11": 3.24, "Si162–H159": 2.5, "H163–Ge161": 1.74, "Si162–Ge161": 2.81, "Si162–H163": 1.61, "Si11–H159": 1.5}, "angles_deg": {"Ge161–Si162–Si11": 164, "H163–Si162–Si11": 160, "H159–Si11–Si162": 48, "Ge161–Si162–H159": 139, "H163–Si162–H159": 174, "Si11–H159–Si162": 105, "Si162–Ge161–H163": 32, "Si162–H163–Ge161": 114}, "stiff_vibrations_per_cm": [1685, 2081, 2099, 2103, 2146, 2165, 2173, 2183], "bonded_neighbours_Å": {"Si11": "H159 1.50, Si27 2.36, Si23 2.36, Si12 2.41", "H159": "Si11 1.50", "Ge161": "H168 1.52, H167 1.52, H166 1.52, H163 1.74, Si162 2.81", "Si162": "H164 1.51, H165 1.51, H163 1.61, Ge161 2.81", "H163": "Si162 1.61, Ge161 1.74"}, "hirshfeld_charges_e": {"Si11": 0.06, "H159": -0.07, "Ge161": 0.31, "Si162": 0.12, "H163": -0.04}, "gap_eV": {"r²SCAN+rVV10": 1.94, "HSE06-D3(BJ)": 2.38}, "dipole_e_Å": 0.56}, {"state": "the path's end", "is": "a minimum", "energy_eV": -0.29, "lengths_Å": {"Si162–Si11": 2.34, "Si162–H159": 1.49, "H163–Ge161": 1.53, "Si162–Ge161": 4.04, "Si162–H163": 3.14, "Si11–H159": 3.13}, "stiff_vibrations_per_cm": [2134, 2156, 2159, 2170, 2173, 2186, 2202, 2210], "bonded_neighbours_Å": {"Si11": "Si162 2.34, Si27 2.36, Si23 2.36, Si12 2.41", "H159": "Si162 1.49", "Ge161": "H168 1.52, H166 1.52, H167 1.52, H163 1.53", "Si162": "H165 1.49, H164 1.49, H159 1.49, Si11 2.34", "H163": "Ge161 1.53"}, "hirshfeld_charges_e": {"Si11": 0.01, "H159": -0.07, "Ge161": 0.25, "Si162": 0.2, "H163": -0.06}, "gap_eV": {"r²SCAN+rVV10": 1.97, "HSE06-D3(BJ)": 2.4}, "dipole_e_Å": 0.24}, {"state": "the surface after the step", "is": "a minimum", "lengths_Å": {"Si162–Si11": 2.33, "Si162–H159": 1.49, "Si11–H159": 3.17}, "stiff_vibrations_per_cm": [2151, 2194, 2209, 2210], "bonded_neighbours_Å": {"Si11": "Si162 2.33, Si27 2.36, Si23 2.36, Si12 2.41", "H159": "Si162 1.49", "Si162": "H164 1.49, H165 1.49, H159 1.49, Si11 2.33"}, "hirshfeld_charges_e": {"Si11": 0.01, "H159": -0.07, "Si162": 0.2}, "gap_eV": {"r²SCAN+rVV10": 1.98, "HSE06-D3(BJ)": 2.41}, "band_edges_from_the_vacuum_eV": {"r²SCAN+rVV10": {"highest_filled": -5.38, "lowest_empty": -3.41}, "HSE06-D3(BJ)": {"highest_filled": -5.63, "lowest_empty": -3.22}}, "dipole_e_Å": 0.2}, {"state": "the leaving gas", "is": "a molecule of GeH₄", "lengths_Å": {"H163–Ge161": 1.52}, "stiff_vibrations_per_cm": [2157, 2172, 2174, 2177], "bonded_neighbours_Å": {"Ge161": "H168 1.52, H163 1.52, H167 1.52, H166 1.52", "H163": "Ge161 1.52"}, "hirshfeld_charges_e": {"Ge161": 0.25, "H163": -0.06}, "homo_lumo_gap_eV": {"r²SCAN+rVV10": 8.42, "HSE06-D3(BJ)": 8.66}}]}, "structures": {"about": "Positions in Å of the reacting groups and the atoms that hold them, with the vacuum along +z. The slab is periodic in its plane, so two bonded atoms may be printed a cell apart. The minima and saddles are r²SCAN+rVV10's.", "the path's start": "Si11 8.41 7.70 14.99; Si12 10.82 7.69 14.98; Si23 7.80 5.77 13.77; Si27 7.80 9.61 13.76; H159 7.87 7.71 16.38; Ge161 10.00 3.12 19.02; Si162 9.24 5.33 18.61; H163 9.68 5.79 17.27; H164 7.76 5.39 18.67; H165 9.80 6.25 19.63; H166 9.56 2.16 17.92; H167 11.52 3.09 19.10; H168 9.44 2.62 20.35", "the saddle": "Si11 8.42 7.70 14.98; Si12 10.82 7.71 14.99; Si23 7.79 5.76 13.80; Si27 7.80 9.62 13.74; H159 7.83 7.80 16.36; Ge161 9.50 5.47 20.43; Si162 9.11 6.14 17.73; H163 9.84 5.13 18.76; H164 7.72 5.91 18.27; H165 9.46 7.39 18.49; H166 9.25 4.02 20.83; H167 10.89 5.92 20.86; H168 8.42 6.38 20.98", "the path's end": "Si11 8.39 7.70 14.99; Si12 10.80 7.69 14.99; Si23 7.80 5.77 13.76; Si27 7.81 9.61 13.74; H159 6.14 8.74 16.91; Ge161 9.69 5.15 18.94; Si162 7.30 7.81 17.06; H163 9.66 5.81 17.56; H164 6.78 6.48 17.47; H165 8.18 8.34 18.14; H166 9.82 3.64 18.77; H167 10.88 5.68 19.72; H168 8.40 5.47 19.68"}, "notes_on_the_results": {"doubts": ["Another proposed path, which might be lower, came to nothing in DFT. It reacted in another way first."]}, "run_times": ["relaxations with the learned potential PET-MAD and D3(BJ) (160 atoms): 34 s on 8 vCPUs (AMD EPYC).", "search for the step's paths with the learned potential PET-MAD and D3(BJ) (168 atoms): 6,173 s on 16 vCPUs (AMD EPYC).", "single points of a molecule or a capped cluster in HSE06-D3(BJ), ωB97M-V, r²SCAN+rVV10, in a triple-zeta basis, in PySCF, 7 runs (5 to 22 atoms): 20 to 161 s each on 8 vCPUs (AMD EPYC).", "CCSD(T) of a molecule or a capped cluster in a triple-zeta basis, with MP2 in a quadruple-zeta one, in PySCF, 4 runs (5 to 17 atoms): 14 to 122 s each on 8 vCPUs (AMD EPYC).", "CCSD(T) of a molecule or a capped cluster in a triple-zeta basis, with MP2 in a quadruple-zeta one, in PySCF, 3 runs (22 atoms): 343 to 386 s each on 16 vCPUs (AMD EPYC)."]}